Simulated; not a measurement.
{"series": "iPr-amd* + H2O* → HiPr-amd* + OH* (HiPr-amd is N,N'-diisopropylacetamidine, C8H18N2) (iPr-amd is N,N'-diisopropylacetamidinate, C8H17N2), on the clean faces of conductors", "what_changes": "the face", "about": "These values are gathered from the members' own records, and the series may have further members that aren't given here. A pair of members is compared in the methods that have both. The methods disagree on it if two put it in opposite orders, each by more than any stated margin, and it's otherwise too close to tell if one is within that margin. Signs are counted likewise. A percentage is null where the mean size is within the margin. Agreement between methods doesn't show that they're right.", "quantities": [{"quantity": "the reaction's energy, in eV", "methods_and_checks": ["Plane-wave PAW DFT. rev-vdW-DF2 made the structures and vibrations, from starts that learned potentials proposed, and r²SCAN+rVV10, optB88-vdW and RPBE are single points on those structures. optB88-vdW is close kin to rev-vdW-DF2, so their agreement shows little, and RPBE has no dispersion, so it binds large fragments too weakly. A star marks what is adsorbed. Each fragment is alone in its cell on a clean face, where a film that grows is crowded and rough. Energies are electronic, with no zero-point energy unless they say so. Against 9 binding energies of H, O and small molecules on Ru, Rh and Ir, derived from measurements, the mean absolute error was 0.33 eV (29% of the mean size) in rev-vdW-DF2, 0.49 (43%) in r²SCAN+rVV10, 0.33 (29%) in optB88-vdW and 0.29 (25%) in RPBE. In rev-vdW-DF2, all of them were too strong. RPBE's error is mostly that of NH₃ and two alkanes, which it binds too weakly or not at all. In rev-vdW-DF2, 7 differences between them of over 0.2 eV (0.61 on average) were 25% off, and 100% had the right sign. So rev-vdW-DF2 missed our pass mark (0.2 eV and 25%, with differences under 50% off and 85% right in sign). Trends between faces are barely tested. No measured case had a halogen, a precursor or a large ligand, or was on Mo or a compound."], "members": [{"member": "Co(0001)", "rev-vdW-DF2": -0.31, "r²SCAN+rVV10": -0.29, "optB88-vdW": -0.28, "RPBE": 0.16}, {"member": "Cu(111)", "rev-vdW-DF2": -0.18, "r²SCAN+rVV10": -0.24, "optB88-vdW": -0.21, "RPBE": -0.24}], "agreement": {"margin": 0.05, "all methods but RPBE": {"on_each_member's_sign": {"agree": 2, "disagree": 0}, "on_each_pair's_order": {"agree": 0, "disagree": 0, "too_close_to_tell": 1}}, "all methods": {"on_each_member's_sign": {"agree": 1, "disagree": 1}, "on_each_pair's_order": {"agree": 0, "disagree": 1}}, "r²SCAN+rVV10 against rev-vdW-DF2": {"on_each_member's_sign": {"agree": 2, "disagree": 0}, "on_each_pair's_order": {"agree": 0, "disagree": 0, "too_close_to_tell": 1}, "mean_difference": -0.02, "mean_absolute_difference_as_percent_of_the_mean_size": 16.3, "mean_absolute_difference_in_changes_between_members_as_percent_of_their_mean_size": 61.5}, "optB88-vdW against rev-vdW-DF2": {"on_each_member's_sign": {"agree": 2, "disagree": 0}, "on_each_pair's_order": {"agree": 1, "disagree": 0}, "mean_difference": 0.0, "mean_absolute_difference_as_percent_of_the_mean_size": 12.2, "mean_absolute_difference_in_changes_between_members_as_percent_of_their_mean_size": 46.2}, "RPBE against rev-vdW-DF2": {"on_each_member's_sign": {"agree": 1, "disagree": 1}, "on_each_pair's_order": {"agree": 0, "disagree": 1}, "mean_difference": 0.205, "mean_absolute_difference_as_percent_of_the_mean_size": 108.2, "mean_absolute_difference_in_changes_between_members_as_percent_of_their_mean_size": 407.7}}}, {"quantity": "the barrier, as the rise from the reactants to the highest of them, the top and the products, in eV", "methods_and_checks": ["Plane-wave PAW DFT. rev-vdW-DF2 made the structures and vibrations, from starts that learned potentials proposed, and r²SCAN+rVV10, optB88-vdW and RPBE are single points on those structures. optB88-vdW is close kin to rev-vdW-DF2, so their agreement shows little, and RPBE has no dispersion, so it binds large fragments too weakly. A star marks what is adsorbed. Each fragment is alone in its cell on a clean face, where a film that grows is crowded and rough. Energies are electronic, with no zero-point energy unless they say so. Against 15 barriers of small molecules on Ru, Rh, Ir and NiAl, derived from measurements (three are those of functionals that match molecular beams, one of them RPBE), the mean absolute error was 0.41 eV (46% of the mean size) in rev-vdW-DF2, 0.50 (55%) in r²SCAN+rVV10, 0.35 (39%) in optB88-vdW and 0.16 (18%) in RPBE. On average rev-vdW-DF2 put the 7 from the gas 0.56 eV (77%) too low, the 5 splittings on the surface 0.29 eV (31%) too low and the 3 recombinations 0.28 eV (22%) too high. In rev-vdW-DF2, 29 differences between them of over 0.2 eV (0.87 on average) were 58% off, and 86% had the right sign. So rev-vdW-DF2 missed our pass mark (0.2 eV and 25%, with differences under 50% off and 85% right in sign). RPBE met it. Trends between faces are barely tested. No measured case had a halogen, a precursor or a large ligand, or was on Mo or a silicide."], "members": [{"member": "Co(0001)", "rev-vdW-DF2": 0.35, "r²SCAN+rVV10": 0.31, "optB88-vdW": 0.34, "RPBE": 0.55}, {"member": "Cu(111)", "rev-vdW-DF2": 0.15, "r²SCAN+rVV10": 0.11, "optB88-vdW": 0.15, "RPBE": 0.4}], "agreement": {"margin": 0.05, "all methods but RPBE": {"on_each_member's_sign": {"agree": 2, "disagree": 0}, "on_each_pair's_order": {"agree": 1, "disagree": 0}}, "all methods": {"on_each_member's_sign": {"agree": 2, "disagree": 0}, "on_each_pair's_order": {"agree": 1, "disagree": 0}}, "r²SCAN+rVV10 against rev-vdW-DF2": {"on_each_member's_sign": {"agree": 2, "disagree": 0}, "on_each_pair's_order": {"agree": 1, "disagree": 0}, "mean_difference": -0.04, "mean_absolute_difference_as_percent_of_the_mean_size": 16.0, "mean_absolute_difference_in_changes_between_members_as_percent_of_their_mean_size": 0.0}, "optB88-vdW against rev-vdW-DF2": {"on_each_member's_sign": {"agree": 2, "disagree": 0}, "on_each_pair's_order": {"agree": 1, "disagree": 0}, "mean_difference": -0.005, "mean_absolute_difference_as_percent_of_the_mean_size": 2.0, "mean_absolute_difference_in_changes_between_members_as_percent_of_their_mean_size": 5.0}, "RPBE against rev-vdW-DF2": {"on_each_member's_sign": {"agree": 2, "disagree": 0}, "on_each_pair's_order": {"agree": 1, "disagree": 0}, "mean_difference": 0.225, "mean_absolute_difference_as_percent_of_the_mean_size": 90.0, "mean_absolute_difference_in_changes_between_members_as_percent_of_their_mean_size": 25.0}}}]}